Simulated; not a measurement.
{"film": "amorphous SiO₂ with one OH group to six Si", "guest": "Ni", "charge": "0", "method": "Plane-wave PAW DFT in our DFT code, at Γ, in fixed periodic cells with one added atom of the guest. Many starts were proposed by a learned potential, and r²SCAN found every structure here, with a cutoff of 330 eV, coarse grids and a held total spin. Energies are single points at those structures, with a free spin and the program's search for lower electronic states, in r²SCAN, r²SCAN+rVV10 and PBEsol at 570 eV, and in HSE06 and DD-PBE0 at 510 eV. (The cutoffs are smooth, and the program's warnings quote their upper ends, 10% higher.) Another method may prefer another site, spin or path than r²SCAN's. DD-PBE0 is PBE0 with 1/ε∞ of exact exchange, here 0.47. A full shell with a wide gap was tested for a magnetic state only in r²SCAN. There is no spin–orbit coupling, and no thermal or zero-point term. A cell's highest filled and lowest empty Kohn–Sham levels are given where they lie at the guest, shifted for its images, which can put them outside the gap.", "cells": "The film is modelled by 5 periodic cells, with no surface, which were chosen from 12 for a low energy and a wide gap. Each was built from chosen groups, with no dangling bond, by Wooten, Winer and Weaire's bond switching on our own rough springs, at a chosen 2.15 g/cm³, so its chemistry is assumed, and a deposited film has more defects. The learned potential PET-MAD-S 1.6 then relaxed each, with or without a brief anneal, and kept whichever of 60 or more local disturbances lowered it, and r²SCAN+rVV10 relaxed it to zero stress. This record uses 3 of them.", "check_against_measurements": "This film and charge haven't been checked. In the method's main check, which it missed, singly charged ions' barriers in SiO₂ and As₂Se₃ were about a quarter too low. Six looser comparisons were from 56% too low to 31% too high, and four disputed or doubtful measurements were missed by factors of 2 to 9.", "known_errors": "Cells' barriers scatter by a median 21% of their mean. A missed chain leaves a barrier too high, and a missed site too low. Searched twice as hard from another seed, 11 barriers under 2.8 eV moved by a mean of 7% (37% at worst). Higher ones are usually too high: 11 moved by a mean of 12% (39% at worst), mostly downwards. The RPA, at r²SCAN's structures, differed from 113 full shells' barriers by a mean of 4%, and VASP's r²SCAN from 14 barriers by 1%. In cells four times as large, 9 barriers at charge +1 moved by a mean of 1.4%, and 3 other saddles weren't found again. Real films have rarer and deeper traps, and other defects, than a few small cells do.", "film_alone": {"atoms_in_a_cell": {"Si": 36, "O": 75, "H": 6}, "density_g_per_cm3": 2.2, "r²SCAN_permittivity_at_Γ_as_a_median_of_three_cells": {"static": 3.94, "optical": 2.13}, "gap_at_Γ_eV": {"r²SCAN": 6.36, "r²SCAN+rVV10": 6.23, "PBEsol": 5.64, "HSE06": 7.5, "DD-PBE0": 10.59}}, "definitions": "A cell's barrier is the highest top on the lowest chain of hops found that takes the guest from its lowest site to a site at least 10 Å away, and counts from the lowest site. The search, in r²SCAN, pulled the guest from the low sites in many directions, ran elastic bands between some of them, converged the saddles that mattered, and relaxed to both sides of each. The other methods were run only at the first site and r²SCAN's one or two highest tops, so they can miss their own highest. It's that atom's own barrier, with no field and no other defect. The charge is the whole cell's, and the barrier has no correction for its images. The film's strain energy is that of its atoms as they stand, with the guest taken away, over the untouched film. Its lasting change compares the last site with the first, each emptied and relaxed. Two of the film's atoms count as bonded up to 0.33 Å over their covalent radii's sum, unless both are Si, Ge, B or P and they share two or more N, O or C neighbours. A bond is listed as broken or made only if their distance also changes by over 0.5 Å, and a metal's contacts with metals, Si or Ge aren't listed.", "this_charge's_mean_energy_over_the_stablest_at_mid-gap_eV": {"r²SCAN": 0.18, "HSE06": 0.8}, "mean_barrier_eV": {"r²SCAN": 2.09, "r²SCAN+rVV10": 2.08, "PBEsol": 1.85, "HSE06": 2.07, "DD-PBE0": 2.32}, "methods_spread_percent_of_r²SCAN's": 22, "methods_agree_on_the_cells'_order": true, "rates": {"about": "log₁₀ of the rate a second of such a move, from each method's mean barrier, with an assumed prefactor of 10¹³ a second, no field, and the film and the charge unchanged. An error of 0.2 eV is 1.5 powers of ten at 400 °C.", "100 °C": {"r²SCAN": -15.2, "r²SCAN+rVV10": -15.1, "PBEsol": -12.0, "HSE06": -15.0, "DD-PBE0": -18.3, "r²SCAN's_slowest_and_fastest_cells": [-18.6, -12.8]}, "400 °C": {"r²SCAN": -2.6, "r²SCAN+rVV10": -2.6, "PBEsol": -0.9, "HSE06": -2.5, "DD-PBE0": -4.4, "r²SCAN's_slowest_and_fastest_cells": [-4.5, -1.3]}}, "by_cell": {"cell 1": {"search": "280 pulls and 8 bands met 194 sites and 30 converged saddles, in 12,542 force calls, of which the last 3,991 gained little or nothing.", "barrier_eV": {"r²SCAN": 2.0, "r²SCAN+rVV10": 2.0, "PBEsol": 1.69, "HSE06": 2.03, "DD-PBE0": 2.2}, "r²SCAN": {"lowest_site": {"film's_bonds_changed": {"broken": {"O–H": 1}}, "neighbours_Å": "H 1.53, O 1.90, O 2.11, O 2.14, O 2.31", "guest's_Bader_charge_e": 1.08, "cell's_moment_μB": 2.0, "guest's_Hirshfeld_moment_μB": 1.65, "highest_filled_level": {"over_the_film's_valence_edge_eV": 2.93, "share_on_the_guest": 0.36}, "lowest_empty_level": {"over_the_film's_valence_edge_eV": 5.06, "share_on_the_guest": 0.8}, "film's_strain_energy_eV": 6.2, "atoms_within_3.6_Å_of_the_guest_xyz": "H -0.04 0.99 -1.16; O -0.30 -1.87 0.18; O 2.11 0.01 -0.01; O -2.01 0.44 0.57; O 0.42 1.54 1.68; H -2.04 1.41 0.63; H 2.41 0.71 -0.62; O -0.11 -0.73 2.87; Si -1.65 -2.53 0.67; Si 0.46 0.75 3.12; Si 0.09 3.04 1.17; Si -3.29 -0.33 -0.11; Si 3.22 -1.11 0.46; O -1.46 3.08 0.64; O -2.98 -1.90 -0.08"}, "highest_top": {"distance_from_the_lowest_site_Å": 4.7, "film's_bonds_changed_since_then": "none", "neighbours_Å": "H 1.51, O 2.02, O 2.08, O 2.27, O 2.33", "guest's_Bader_charge_e": 1.0, "cell's_moment_μB": 2.0, "guest's_Hirshfeld_moment_μB": 1.59, "highest_filled_level": {"over_the_film's_valence_edge_eV": 2.65, "share_on_the_guest": 0.34}, "lowest_empty_level": {"over_the_film's_valence_edge_eV": 4.34, "share_on_the_guest": 0.86}, "film's_strain_energy_eV": 6.82, "atoms_within_3.6_Å_of_the_guest_xyz": "H -0.03 1.44 -0.44; O 1.58 -0.26 1.22; O 1.43 -0.18 -1.51; O -1.10 -0.69 -1.86; O -0.93 -2.07 0.51; H 1.75 0.71 -1.70; H -1.35 -2.25 -0.35; Si 0.40 -0.99 -2.50; O -1.36 1.70 1.65; O -2.48 1.37 -0.75; O 1.42 2.36 1.30; Si -2.32 0.41 -2.04; Si 2.16 1.11 1.96; Si 2.58 -1.56 0.88; Si -2.75 1.47 0.83; O 1.93 -2.63 -0.10; O -3.24 -0.01 1.31; H -1.47 1.82 2.61; O 0.75 -2.54 -2.35"}, "hops": [{"top_eV": 1.39, "top_is": "the highest point of a pull or a band, as no saddle converged", "neighbours_at_the_top_Å": "H 1.51, O 1.91, O 1.97, O 2.25", "next_site_eV": 0.17, "neighbours_there_Å": "H 1.51, O 1.95, H 2.14, O 2.19, O 2.19, O 2.23", "guest_moves_Å": 0.6, "film's_largest_move_Å": 2.8, "lesser_sites_passed": 4}, {"top_eV": 1.81, "neighbours_at_the_top_Å": "H 1.52, O 1.92, O 2.00", "next_site_eV": 1.28, "neighbours_there_Å": "H 1.51, O 2.08, O 2.15, O 2.17, O 2.20", "guest_moves_Å": 4.5, "film's_largest_move_Å": 4.9, "lesser_sites_passed": 3}, {"top_eV": 2.0, "neighbours_at_the_top_Å": "H 1.51, O 2.02, O 2.08, O 2.27, O 2.33", "next_site_eV": 0.94, "neighbours_there_Å": "H 1.53, O 2.04, O 2.11, O 2.14", "guest_moves_Å": 2.5, "film's_largest_move_Å": 5.2, "lesser_sites_passed": 1}, {"top_eV": 1.99, "neighbours_at_the_top_Å": "H 1.54, O 2.04, O 2.06, O 2.13, O 2.21", "next_site_eV": 1.09, "neighbours_there_Å": "H 1.51, O 2.03, O 2.05, O 2.31", "guest_moves_Å": 4.6, "film's_largest_move_Å": 6.3, "lesser_sites_passed": 5}, {"top_eV": 1.81, "top_is": "the highest point of a pull or a band, as no saddle converged", "neighbours_at_the_top_Å": "H 1.47, O 2.03, O 2.12, O 2.42", "next_site_eV": 1.16, "neighbours_there_Å": "H 1.50, O 2.07, O 2.13, O 2.13, O 2.48", "guest_moves_Å": 2.2, "film's_largest_move_Å": 2.4, "lesser_sites_passed": 3}, {"top_eV": 1.95, "neighbours_at_the_top_Å": "H 1.48, O 2.05, O 2.07", "next_site_eV": 0.5, "neighbours_there_Å": "H 1.50, O 1.90, O 2.10, O 2.13", "guest_moves_Å": 4.3, "film's_largest_move_Å": 4.0, "lesser_sites_passed": 2}], "film's_bonds_changed_at_the_end": "none", "lasting_change_in_the_film_eV": 0.03}}, "cell 2": {"search": "9 paths that a learned potential proposed, 511 pulls (40 of them drawing together atoms of the film that had lost a bond) and 16 bands met 351 sites and 65 converged saddles, in 25,964 force calls, of which the last 4,458 gained little or nothing.", "barrier_eV": {"r²SCAN": 2.34, "r²SCAN+rVV10": 2.33, "PBEsol": 2.22, "HSE06": 2.29, "DD-PBE0": 2.52}, "r²SCAN": {"lowest_site": {"film's_bonds_changed": {"broken": {"Si–O": 1, "O–H": 2}, "made": {"Si–O": 1, "O–H": 1}}, "neighbours_Å": "H 1.52, O 1.83, O 2.06, O 2.35", "guest's_Bader_charge_e": 1.09, "cell's_moment_μB": 2.0, "guest's_Hirshfeld_moment_μB": 1.65, "highest_filled_level": {"over_the_film's_valence_edge_eV": 2.29, "share_on_the_guest": 0.34}, "lowest_empty_level": {"over_the_film's_valence_edge_eV": 4.58, "share_on_the_guest": 0.86}, "film's_strain_energy_eV": 5.83, "atoms_within_3.6_Å_of_the_guest_xyz": "H -1.40 0.23 0.54; O 0.60 0.97 -1.43; O -0.34 -1.97 -0.50; O 1.12 -0.17 2.05; H 0.24 -2.43 -1.14; O 0.15 2.23 1.80; H -2.66 0.32 1.39; Si -1.89 -2.54 -0.36; Si 0.68 1.19 2.91; Si 0.31 1.82 -2.73; O 3.03 -1.28 0.59; Si 2.57 -0.94 2.10; O -2.89 -1.70 -1.29"}, "highest_top": {"distance_from_the_lowest_site_Å": 9.5, "film's_bonds_changed_since_then": {"broken": {"O–H": 3}, "made": {"O–H": 3}}, "neighbours_Å": "H 1.49, O 2.12, O 2.14", "guest's_Bader_charge_e": 1.03, "cell's_moment_μB": 2.0, "guest's_Hirshfeld_moment_μB": 1.75, "lowest_empty_level": {"over_the_film's_valence_edge_eV": 2.85, "share_on_the_guest": 0.89}, "film's_strain_energy_eV": 6.59, "atoms_within_3.6_Å_of_the_guest_xyz": "H -1.20 -0.02 0.89; O -0.59 0.38 -1.99; O 1.62 0.99 -0.99; O 2.36 -0.44 0.90; H -1.15 -2.05 1.31; Si 0.83 1.19 -2.42; O -0.62 -2.66 0.79; Si 2.70 1.03 0.26; O 2.26 2.11 1.36; Si -1.36 -0.66 -3.03; O 0.41 3.45 -0.45"}, "hops": [{"top_eV": 1.2, "neighbours_at_the_top_Å": "H 1.47, O 1.82, O 2.04", "next_site_eV": 0.62, "neighbours_there_Å": "H 1.52, O 1.83, O 2.30, O 2.45", "guest_moves_Å": 1.1, "film's_largest_move_Å": 3.7}, {"top_eV": 1.12, "neighbours_at_the_top_Å": "H 1.52, O 1.98, H 2.06, O 2.22, O 2.23, O 2.28", "next_site_eV": 0.31, "neighbours_there_Å": "H 1.51, O 1.86, O 2.15, O 2.33", "guest_moves_Å": 1.4, "film's_largest_move_Å": 3.3, "lesser_sites_passed": 2}, {"top_eV": 1.66, "top_is": "the highest point of a pull or a band, as no saddle converged", "neighbours_at_the_top_Å": "H 1.53, O 2.10, O 2.21, O 2.36", "next_site_eV": 0.47, "neighbours_there_Å": "H 1.50, O 1.87, O 2.10, O 2.50", "guest_moves_Å": 2.0, "film's_largest_move_Å": 4.4, "lesser_sites_passed": 1}, {"top_eV": 0.94, "top_is": "the highest point of a pull or a band, as no saddle converged", "neighbours_at_the_top_Å": "H 1.48, O 1.84, O 2.05", "next_site_eV": 0.28, "neighbours_there_Å": "H 1.52, O 1.92, O 2.07, O 2.30", "guest_moves_Å": 2.5, "film's_largest_move_Å": 2.3, "lesser_sites_passed": 1}, {"top_eV": 1.79, "neighbours_at_the_top_Å": "H 1.49, O 2.22, O 2.31, O 2.38", "next_site_eV": 0.47, "neighbours_there_Å": "H 1.51, O 1.81, O 2.27, O 2.28", "guest_moves_Å": 4.7, "film's_largest_move_Å": 3.9, "lesser_sites_passed": 4}, {"top_eV": 2.34, "neighbours_at_the_top_Å": "H 1.49, O 2.12, O 2.14", "next_site_eV": 1.78, "neighbours_there_Å": "H 1.52, O 2.08, O 2.22, O 2.25", "guest_moves_Å": 4.9, "film's_largest_move_Å": 4.9, "lesser_sites_passed": 3}], "film's_bonds_changed_at_the_end": {"broken": {"O–H": 2}, "made": {"O–H": 2}}, "lasting_change_in_the_film_eV": 0.27}}, "cell 3": {"search": "7 paths that a learned potential proposed, 379 pulls (49 of them drawing together atoms of the film that had lost a bond) and 10 bands met 284 sites and 37 converged saddles, in 20,869 force calls, of which the last 4,518 gained little or nothing.", "barrier_eV": {"r²SCAN": 1.91, "r²SCAN+rVV10": 1.91, "PBEsol": 1.62, "HSE06": 1.88, "DD-PBE0": 2.24}, "r²SCAN": {"lowest_site": {"film's_bonds_changed": {"broken": {"O–H": 2}, "made": {"H–H": 1}}, "neighbours_Å": "O 1.79, O 1.83, O 2.06", "guest's_Bader_charge_e": 1.28, "cell's_moment_μB": 2.0, "guest's_Hirshfeld_moment_μB": 1.67, "highest_filled_level": {"over_the_film's_valence_edge_eV": 1.55, "share_on_the_guest": 0.55}, "lowest_empty_level": {"over_the_film's_valence_edge_eV": 3.79, "share_on_the_guest": 0.84}, "film's_strain_energy_eV": 6.98, "atoms_within_3.6_Å_of_the_guest_xyz": "O 1.38 -1.14 -0.12; O 0.20 1.71 -0.61; O -0.93 0.42 1.79; O -2.73 0.96 0.03; O -2.48 -1.57 -0.59; Si 1.60 2.32 -1.04; O 1.57 1.33 2.27; Si 0.23 0.78 2.96; Si -2.43 1.14 1.60; Si 2.86 -1.53 0.27; O 2.49 1.31 -1.99; Si -3.38 -0.23 -0.88"}, "highest_top": {"distance_from_the_lowest_site_Å": 8.9, "film's_bonds_changed_since_then": {"broken": {"H–H": 1}, "made": {"O–H": 1}}, "neighbours_Å": "H 1.50, O 2.14, O 2.27", "guest's_Bader_charge_e": 1.02, "cell's_moment_μB": 2.0, "guest's_Hirshfeld_moment_μB": 1.71, "lowest_empty_level": {"over_the_film's_valence_edge_eV": 2.88, "share_on_the_guest": 0.93}, "film's_strain_energy_eV": 6.71, "atoms_within_3.6_Å_of_the_guest_xyz": "H 0.26 1.19 0.87; O 0.33 0.66 -2.01; O 1.30 -1.47 1.14; O -2.13 0.22 -1.79; O -2.65 0.56 1.19; O -1.72 -1.73 1.81; Si -1.05 0.52 -2.94; O 2.64 1.53 -1.14; Si 1.60 1.68 -2.38; Si 1.22 -3.08 0.63; O -2.02 2.71 -0.18; O 0.93 -3.18 -0.95; H -2.95 0.74 -1.69; Si 1.91 -1.24 2.70"}, "hops": [{"top_eV": 0.68, "neighbours_at_the_top_Å": "H 1.65, H 1.75, O 1.86, O 2.13, O 2.49", "next_site_eV": 0.11, "neighbours_there_Å": "H 1.51, O 1.83, O 2.04", "guest_moves_Å": 0.6, "film's_largest_move_Å": 2.7, "lesser_sites_passed": 4}, {"top_eV": 1.34, "neighbours_at_the_top_Å": "H 1.47, O 1.88, O 2.17, O 2.23", "next_site_eV": 0.52, "neighbours_there_Å": "H 1.51, O 1.87, O 2.04", "guest_moves_Å": 2.2, "film's_largest_move_Å": 4.7, "lesser_sites_passed": 3}, {"top_eV": 1.86, "neighbours_at_the_top_Å": "H 1.51, O 1.92, O 2.10, O 2.27", "next_site_eV": 1.25, "neighbours_there_Å": "H 1.52, O 2.05, O 2.08, O 2.10, O 2.19", "guest_moves_Å": 3.1, "film's_largest_move_Å": 3.9}, {"top_eV": 1.76, "top_is": "the highest point of a pull or a band, as no saddle converged", "neighbours_at_the_top_Å": "H 1.49, O 1.93, O 2.09, O 2.29", "next_site_eV": 0.95, "neighbours_there_Å": "H 1.52, O 2.09, O 2.09, O 2.10, O 2.22", "guest_moves_Å": 3.4, "film's_largest_move_Å": 5.1, "lesser_sites_passed": 1}, {"top_eV": 1.8, "top_is": "the highest point of a pull or a band, as no saddle converged", "neighbours_at_the_top_Å": "H 1.49, O 2.02, O 2.12, O 2.47", "next_site_eV": 1.32, "neighbours_there_Å": "H 1.50, O 2.12, O 2.15, O 2.18, O 2.22", "guest_moves_Å": 5.4, "film's_largest_move_Å": 5.2, "lesser_sites_passed": 5}, {"top_eV": 1.91, "neighbours_at_the_top_Å": "H 1.50, O 2.14, O 2.27", "next_site_eV": 1.07, "neighbours_there_Å": "H 1.50, O 1.94, O 2.16, O 2.17", "guest_moves_Å": 4.1, "film's_largest_move_Å": 2.0, "lesser_sites_passed": 1}], "film's_bonds_changed_at_the_end": {"broken": {"H–H": 1}, "made": {"O–H": 1}}, "lasting_change_in_the_film_eV": -2.6}}}, "doubts": ["Some of these results are doubtful; see the notes after them."], "notes_on_the_results": {"doubts": ["In cell 1 the guest leaves the film damaged, so a lower way probably exists, which may be a collective one."]}, "run_times": ["further relaxations at one charge, in r²SCAN at the searches' cutoff, in our DFT code, 3 runs (118 atoms): 355 to 426 s each on one H100.", "a stretch of the search for hops, in r²SCAN at the searches' cutoff, in our DFT code, 6 runs (118 atoms): 694 to 4,232 s each on one H100.", "single points in r²SCAN, with the search for lower states, in our DFT code, 12 runs (117 to 118 atoms): 83 to 1,053 s each on 8 vCPUs (AMD EPYC, AMD EPYC 9755, Intel Xeon 6975P-C).", "single points in r²SCAN, then r²SCAN+rVV10, then PBEsol, with the search for lower states, in our DFT code, 8 runs (118 atoms): 220 to 592 s each on 8 vCPUs (AMD EPYC 9755, Intel Xeon 6975P-C).", "single points in HSE06, then DD-PBE0, with the search for lower states, in our DFT code, 8 runs (118 atoms): 36 to 57 s each on one H100.", "relaxations of the film with the guest taken out, in r²SCAN at the searches' cutoff, in our DFT code, 3 runs (117 atoms): 391 to 455 s each on 4 vCPUs (AMD EPYC, AMD EPYC 9755).", "searches for saddles and their ends with a learned potential, and not DFT, 4 runs (118 atoms): 289 to 778 s each on one shared H100.", "saddles from proposed paths, in r²SCAN at the searches' cutoff, in our DFT code, 2 runs (118 atoms): 801 to 1,073 s each on one H100.", "bands that could complete a lower chain, in r²SCAN at the searches' cutoff, in our DFT code (118 atoms): 172 s on one H100."]}